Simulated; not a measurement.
{"series": "on several surfaces: Zr(NEt₂)₄ binds at X–H and loses NEt₂ as HNEt₂", "what_changes": "the surface", "about": "These values are gathered from the members' own records, and the series may have further members that aren't given here. A pair of members is compared in the methods that have both. The methods disagree on it if two put it in opposite orders, each by more than any stated margin, and it's otherwise too close to tell if one is within that margin. Signs are counted likewise. A percentage is null where the mean size is within the margin. Agreement between methods doesn't show that they're right.", "quantities": [{"quantity": "the adsorption energy, in eV", "methods_and_checks": [{"for": ["hydroxylated monoclinic ZrO₂(-111), with 4.5 bridging OH per nm²"], "about": "Plane-wave PAW DFT on slabs in VASP 6.6.1, with no zero-point terms. A learned potential proposed the structures, r²SCAN+rVV10 converged them, and any other method is a single point on those. This sort of step missed our check against measurements. Against 4 measured apparent activation energies, of silanes with silica's OH and of water with Al–CH₃, with zero-point terms added, r²SCAN+rVV10 was off by 0.27 eV on average (31% of their mean size), and too low in 2. On the same structures the error was 0.26 eV (30%) in HSE06-D3(BJ), 0.28 eV (33%) in rev-vdW-DF2, 0.48 eV (56%) in RPBE. Of 5 differences over 0.3 eV between those cases, r²SCAN+rVV10 had the right sign in 3, and was off by 0.45 eV (55%) on average. One reference was measured in supercritical CO₂, and one is our slope through two measured rates. No barrier of a metal precursor, or on a nitride, was checked. As a rough test of energies, one molecule's ligand exchanges in r²SCAN+rVV10 released this share of a whole cycle's measured heat, which includes the film's condensation: 72% for Al₂O₃. These checks, and any counts of repeated searches, are from calculations in our DFT code, another code. On our DFT code's structures for 81 cases, VASP's barriers and energies differed from that code's by a mean 0.016 eV in r²SCAN+rVV10 (1.4% of their mean size), by 0.009 eV or less in HSE06-D3(BJ) and RPBE (under 1%), and by 0.031 eV in rev-vdW-DF2 (3%). In the 38 quickest of 64 cases that were repeated whole, r²SCAN+rVV10's values differed by a median 0.013 eV (1%). But three of those searches ended with another path or site, and had values up to fourfold, or 1.5 eV, apart. RPBE has no dispersion term, so can put a state that dispersion binds, as it does a large adsorbed molecule, far too high. The methods' agreement is therefore also counted without it."}, {"for": ["α-cristobalite SiO₂(101) with 4.9 single silanols per nm²"], "about": "Plane-wave PAW DFT on slabs in VASP 6.6.1, with no zero-point terms. A learned potential proposed the structures, r²SCAN+rVV10 converged them, and any other method is a single point on those. This sort of step missed our check against measurements. Against 4 measured apparent activation energies, of silanes with silica's OH and of water with Al–CH₃, with zero-point terms added, r²SCAN+rVV10 was off by 0.27 eV on average (31% of their mean size), and too low in 2. On the same structures the error was 0.26 eV (30%) in HSE06-D3(BJ), 0.28 eV (33%) in rev-vdW-DF2, 0.48 eV (56%) in RPBE. Of 5 differences over 0.3 eV between those cases, r²SCAN+rVV10 had the right sign in 3, and was off by 0.45 eV (55%) on average. One reference was measured in supercritical CO₂, and one is our slope through two measured rates. No barrier of a metal precursor, or on a nitride, was checked. As a rough test of energies, one molecule's ligand exchanges in r²SCAN+rVV10 released this share of a whole cycle's measured heat, which includes the film's condensation: 72% for Al₂O₃. These checks, and any counts of repeated searches, are from calculations in our DFT code, another code. On our DFT code's structures for 81 cases, VASP's barriers and energies differed from that code's by a mean 0.016 eV in r²SCAN+rVV10 (1.4% of their mean size), by 0.009 eV or less in HSE06-D3(BJ) and RPBE (under 1%), and by 0.031 eV in rev-vdW-DF2 (3%). In the 38 quickest of 64 cases that were repeated whole, r²SCAN+rVV10's values differed by a median 0.013 eV (1%). But three of those searches ended with another path or site, and had values up to fourfold, or 1.5 eV, apart. RPBE has no dispersion term, so can put a state that dispersion binds, as it does a large adsorbed molecule, far too high. The methods' agreement is therefore also counted without it. A value “on a cluster” is a hybrid's on the slab, corrected to the named method on a cluster that is cut from it, and so isn't independent of that hybrid's."}], "members": [{"member": "hydroxylated monoclinic ZrO₂(-111), with 4.5 bridging OH per nm²", "note": "Its own record lists a doubt. In its adsorbed state a bond of the surface's own has already changed.", "r²SCAN+rVV10": -2.07, "HSE06-D3(BJ)": -2.39, "rev-vdW-DF2": -1.68, "RPBE": 1.18}, {"member": "α-cristobalite SiO₂(101) with 4.9 single silanols per nm²", "note": "Its own record lists a doubt. Its largest rise ends at a product far above its lowest.", "r²SCAN+rVV10": -1.25, "HSE06-D3(BJ)": -1.23, "rev-vdW-DF2": -1.1, "RPBE": 0.72, "ωB97M-V on a cluster": -1.25}], "agreement": {"margin": 0.03, "all methods but RPBE and ωB97M-V on a cluster": {"on_each_member's_sign": {"agree": 2, "disagree": 0}, "on_each_pair's_order": {"agree": 1, "disagree": 0}}, "all methods": {"on_each_member's_sign": {"agree": 0, "disagree": 2}, "on_each_pair's_order": {"agree": 0, "disagree": 1}}, "HSE06-D3(BJ) against r²SCAN+rVV10": {"on_each_member's_sign": {"agree": 2, "disagree": 0}, "on_each_pair's_order": {"agree": 1, "disagree": 0}, "mean_difference": -0.15, "mean_absolute_difference_as_percent_of_the_mean_size": 10.2, "mean_absolute_difference_in_changes_between_members_as_percent_of_their_mean_size": 41.5}, "rev-vdW-DF2 against r²SCAN+rVV10": {"on_each_member's_sign": {"agree": 2, "disagree": 0}, "on_each_pair's_order": {"agree": 1, "disagree": 0}, "mean_difference": 0.27, "mean_absolute_difference_as_percent_of_the_mean_size": 16.3, "mean_absolute_difference_in_changes_between_members_as_percent_of_their_mean_size": 29.3}, "RPBE against r²SCAN+rVV10": {"on_each_member's_sign": {"agree": 0, "disagree": 2}, "on_each_pair's_order": {"agree": 0, "disagree": 1}, "mean_difference": 2.61, "mean_absolute_difference_as_percent_of_the_mean_size": 157.2, "mean_absolute_difference_in_changes_between_members_as_percent_of_their_mean_size": 156.1}}}, {"quantity": "the reaction energy, in eV", "methods_and_checks": [{"for": ["hydroxylated monoclinic ZrO₂(-111), with 4.5 bridging OH per nm²"], "about": "Plane-wave PAW DFT on slabs in VASP 6.6.1, with no zero-point terms. A learned potential proposed the structures, r²SCAN+rVV10 converged them, and any other method is a single point on those. This sort of step missed our check against measurements. Against 4 measured apparent activation energies, of silanes with silica's OH and of water with Al–CH₃, with zero-point terms added, r²SCAN+rVV10 was off by 0.27 eV on average (31% of their mean size), and too low in 2. On the same structures the error was 0.26 eV (30%) in HSE06-D3(BJ), 0.28 eV (33%) in rev-vdW-DF2, 0.48 eV (56%) in RPBE. Of 5 differences over 0.3 eV between those cases, r²SCAN+rVV10 had the right sign in 3, and was off by 0.45 eV (55%) on average. One reference was measured in supercritical CO₂, and one is our slope through two measured rates. No barrier of a metal precursor, or on a nitride, was checked. As a rough test of energies, one molecule's ligand exchanges in r²SCAN+rVV10 released this share of a whole cycle's measured heat, which includes the film's condensation: 72% for Al₂O₃. These checks, and any counts of repeated searches, are from calculations in our DFT code, another code. On our DFT code's structures for 81 cases, VASP's barriers and energies differed from that code's by a mean 0.016 eV in r²SCAN+rVV10 (1.4% of their mean size), by 0.009 eV or less in HSE06-D3(BJ) and RPBE (under 1%), and by 0.031 eV in rev-vdW-DF2 (3%). In the 38 quickest of 64 cases that were repeated whole, r²SCAN+rVV10's values differed by a median 0.013 eV (1%). But three of those searches ended with another path or site, and had values up to fourfold, or 1.5 eV, apart. RPBE has no dispersion term, so can put a state that dispersion binds, as it does a large adsorbed molecule, far too high. The methods' agreement is therefore also counted without it."}, {"for": ["α-cristobalite SiO₂(101) with 4.9 single silanols per nm²"], "about": "Plane-wave PAW DFT on slabs in VASP 6.6.1, with no zero-point terms. A learned potential proposed the structures, r²SCAN+rVV10 converged them, and any other method is a single point on those. This sort of step missed our check against measurements. Against 4 measured apparent activation energies, of silanes with silica's OH and of water with Al–CH₃, with zero-point terms added, r²SCAN+rVV10 was off by 0.27 eV on average (31% of their mean size), and too low in 2. On the same structures the error was 0.26 eV (30%) in HSE06-D3(BJ), 0.28 eV (33%) in rev-vdW-DF2, 0.48 eV (56%) in RPBE. Of 5 differences over 0.3 eV between those cases, r²SCAN+rVV10 had the right sign in 3, and was off by 0.45 eV (55%) on average. One reference was measured in supercritical CO₂, and one is our slope through two measured rates. No barrier of a metal precursor, or on a nitride, was checked. As a rough test of energies, one molecule's ligand exchanges in r²SCAN+rVV10 released this share of a whole cycle's measured heat, which includes the film's condensation: 72% for Al₂O₃. These checks, and any counts of repeated searches, are from calculations in our DFT code, another code. On our DFT code's structures for 81 cases, VASP's barriers and energies differed from that code's by a mean 0.016 eV in r²SCAN+rVV10 (1.4% of their mean size), by 0.009 eV or less in HSE06-D3(BJ) and RPBE (under 1%), and by 0.031 eV in rev-vdW-DF2 (3%). In the 38 quickest of 64 cases that were repeated whole, r²SCAN+rVV10's values differed by a median 0.013 eV (1%). But three of those searches ended with another path or site, and had values up to fourfold, or 1.5 eV, apart. RPBE has no dispersion term, so can put a state that dispersion binds, as it does a large adsorbed molecule, far too high. The methods' agreement is therefore also counted without it. A value “on a cluster” is a hybrid's on the slab, corrected to the named method on a cluster that is cut from it, and so isn't independent of that hybrid's."}], "members": [{"member": "hydroxylated monoclinic ZrO₂(-111), with 4.5 bridging OH per nm²", "note": "Its own record lists a doubt.", "r²SCAN+rVV10": -2.93, "HSE06-D3(BJ)": -3.32, "rev-vdW-DF2": -2.48, "RPBE": -0.21}, {"member": "α-cristobalite SiO₂(101) with 4.9 single silanols per nm²", "note": "Its own record lists a doubt. Its largest rise ends at a product far above its lowest.", "r²SCAN+rVV10": -2.19, "HSE06-D3(BJ)": -2.19, "rev-vdW-DF2": -1.99, "RPBE": -0.71}], "agreement": {"margin": 0.03, "all methods but RPBE": {"on_each_member's_sign": {"agree": 2, "disagree": 0}, "on_each_pair's_order": {"agree": 1, "disagree": 0}}, "all methods": {"on_each_member's_sign": {"agree": 2, "disagree": 0}, "on_each_pair's_order": {"agree": 0, "disagree": 1}}, "HSE06-D3(BJ) against r²SCAN+rVV10": {"on_each_member's_sign": {"agree": 2, "disagree": 0}, "on_each_pair's_order": {"agree": 1, "disagree": 0}, "mean_difference": -0.195, "mean_absolute_difference_as_percent_of_the_mean_size": 7.6, "mean_absolute_difference_in_changes_between_members_as_percent_of_their_mean_size": 52.7}, "rev-vdW-DF2 against r²SCAN+rVV10": {"on_each_member's_sign": {"agree": 2, "disagree": 0}, "on_each_pair's_order": {"agree": 1, "disagree": 0}, "mean_difference": 0.325, "mean_absolute_difference_as_percent_of_the_mean_size": 12.7, "mean_absolute_difference_in_changes_between_members_as_percent_of_their_mean_size": 33.8}, "RPBE against r²SCAN+rVV10": {"on_each_member's_sign": {"agree": 2, "disagree": 0}, "on_each_pair's_order": {"agree": 0, "disagree": 1}, "mean_difference": 2.1, "mean_absolute_difference_as_percent_of_the_mean_size": 82.0, "mean_absolute_difference_in_changes_between_members_as_percent_of_their_mean_size": 167.6}}}]}